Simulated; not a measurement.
{"formula": "InAlP2", "space_group": "P-4m2", "property": "point defect", "of": {"defect": "Mg on Al's site"}, "method": {"name": "r²SCAN supercell at one k-point, searched from several starting structures in PBEsol, corrected for its size, and set against HSE06's band edges, with the energies of the states that are stable or nearly so from a larger supercell of 96 atoms", "program": "VASP 6.6.1, with our DFT code for the band edges and the permittivity, and pydefect 0.10.1 for the correction", "known_error": "Twenty-four acceptors' levels were 0.26 eV from measured ones on average, and mostly too deep; formation energies were 0.5 eV off for Schottky and Frenkel pairs, nearly all in halides, and a like calculation of neutral oxygen vacancies was 0.8 eV off; those tests had no larger supercell, with which 21 acceptors' error fell from 0.22 to 0.16 eV."}, "notes": ["Charges from +1 to −1 were calculated, in a supercell of 48 atoms whose images lie 10.6 Å apart. There, at one mean-value k-point, away from Γ, VASP relaxed seven defect structures with PBEsol, and then, with r²SCAN, the best at each charge that the defect held. A relaxation stops, often at its first step in the second functional, once it is predicted to gain under 4 meV more in the first or 8 meV in the second, and that gain is counted. One that runs out of steps may have up to 50 meV left. The size correction (after Kumagai and Oba) uses a static permittivity of 10.9.", "The remaining notes are on the crystal's structure and ground state.", "The gap in r²SCAN is typically 20 to 30% too narrow, by our tests."], "caution": "Some of these results are doubtful; see the notes after them.", "structure": {"cell": {"a": 4.017, "c": 5.693}, "sites": [["In", "1a", 0, 0, 0], ["Al", "1c", 0.5, 0.5, 0.5], ["P", "2g", 0, 0.5, 0.2725]], "relaxed_in": "r²SCAN", "starting_structure": "a calculated one, made by putting other elements into a structure from the Materials Project or the Crystallography Open Database and relaxing it with the learned potential PET-OMat"}, "values": {"host_band_gap_eV": 2.27, "stable_charges": [0, -1], "transition_levels": [{"charges": "0/-1", "above_valence_band_eV": 0.07, "below_conduction_band_eV": 2.2, "kind": "probably a shallow acceptor"}], "formation_energy_with_fermi_level_at_valence_band_top_eV": {"0": 1.3, "-1": 1.37}, "formation_energy_with_fermi_level_in_mid_gap_eV": 0.24, "growth_for_these_energies": {"favours_the_defect": "most", "chemical_potentials_from_elements_at_0_K_eV": {"Mg": -1.25, "Al": -1.3}, "in_equilibrium_with": ["the phases into which the crystal would decompose, in its place", "solid InP from the Materials Project", "solid Mg₃P₂ from the Materials Project", "solid MgP₄ from the Materials Project"]}, "unpaired_electrons": {"0": 1, "-1": 0}}, "ground_state": {"method": "r²SCAN", "program": "our DFT code", "energy_above_hull_meV_per_atom": 14, "magnetic_order": "none"}, "notes_on_the_results": {"notes": ["Aligned by the mean electrostatic potential, HSE06's valence-band top lies 0.28 eV below r²SCAN's, and its conduction-band bottom 0.08 eV above r²SCAN's, whose gap is 1.92 eV with the supercell's settings. Unless it is said below, a deep level stays put while those edges move, so its depth changes by that edge's shift.", "With r²SCAN, VASP also relaxed the states that are stable or nearly so in a larger supercell, of 96 atoms whose images lie 13.9 Å apart, and corrected them likewise. That changed their energies by −0.18 eV at 0 and −0.02 eV at −1. The results include those changes, while the structures and any other state's energy are the first cell's. Counting from the valence-band top, the first cell alone gave (0/−1) shallow, about 0.057 eV from the valence-band top by a hydrogen-like model.", "At a charge of 0 the hole has a wide orbital made of the band's own states, so that hole's energy is counted from the valence-band top, and moves with it from r²SCAN to HSE06.", "At a charge of −1, it has 4 P at 2.50 Å, where Al had 4 P at 2.39 Å. At a charge of 0, with one unpaired electron and 60% of the atoms' spin on seven P, it has 4 P at 2.49 to 2.53 Å, where Al had 4 P at 2.39 Å.", "These energies put the crystal 14 meV per atom above its competing phases of other formulas, which is within the functional's error, so it is taken as level with them, which narrows the chemical potentials' range or fixes them.", "With the Fermi level at the valence-band top, the formation energy is 1.92 eV at a charge of +1. By these runs that charge is never stable, and in a larger cell the defect may not keep it.", "With the Fermi level less than 0.90 eV below the conduction-band bottom its energy is below zero, so it would form until it had pushed the Fermi level back.", "The level (0/−1) is probably shallow, since nearly all of its depth is the correction for the cell's size. Only the nearest neighbours are listed, so longer bonds may be left out.", "The remaining notes are on the crystal's structure and ground state.", "Another structure of this formula, one from Alexandria in space group I-42d, lies 14 meV per atom below the crystal."]}, "run_times": {"this_property": ["Our DFT code, r²SCAN single point (4 atoms, 96 k-points): 8 s on 4 vCPUs (Intel Xeon Platinum 8259CL).", "Our DFT code, HSE06 single point with band energies (4 atoms, 108 k-points, bands at 2 k-points): 9 s on 16 vCPUs (AMD EPYC).", "Our DFT code, r²SCAN single point with band energies (4 atoms, 245 k-points, bands at 4 k-points): 7 s on 4 vCPUs (AMD EPYC 7R43).", "Our DFT code, r²SCAN DFPT Γ-point phonons, permittivity and Born charges with their ground state (4 atoms, 150 k-points, 700-point k-mesh for the density and further k-points of its own for the field's response): 51 s on 4 vCPUs (Intel Xeon).", "pydefect, finite-size charge corrections, 8 runs: 2 to 3 s each on 4 vCPUs (AMD EPYC), summing to 17 s.", "Its runs, timed or not, include those on the perfect crystal, and any on an element, but not those behind its hull of competing phases."]}}